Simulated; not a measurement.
{"formula": "MgRhZn6", "space_group": "P6/mmm", "property": "plasma frequency and Fermi velocity", "method": {"name": "r²SCAN", "program": "The DFT code and BoltzTraP2 26.3.1", "known_error": "In our tests on 28 metals, its plasma frequencies missed the measured ones by 13% in the median and were mostly too high, most of all in the magnets Fe and FeSn, at 1.7 and 2.6 times the measured."}, "notes": ["BoltzTraP2 interpolated the bands from 910 irreducible k-points. The sums over the Fermi surface are at 300 K, without spin–orbit coupling. The plasma frequency is Drude's, unscreened. All electrons are taken to have one mean free path λ, which isn't calculated. Correlations that make electrons heavier are left out."], "values": {"plasma_frequency_eV": 5.12, "rms_fermi_velocity_1e5_m_per_s": 6.25, "resistivity_times_mean_free_path_1e-16_ohm_m2": 13.2, "lowest_plasma_frequency_eV": 4.93, "highest_plasma_frequency_eV": 5.48, "resistivity_times_mean_free_path_along_best_axis_1e-16_ohm_m2": 13.1, "resistivity_times_mean_free_path_along_worst_axis_1e-16_ohm_m2": 13.3}, "structure": {"cell": {"a": 4.993, "c": 5.485}, "sites": [["Mg", "1a", 0, 0, 0], ["Rh", "1b", 0, 0, 0.5], ["Zn", "6i", 0.5, 0, 0.267]], "relaxed_in": "r²SCAN", "starting_structure": "a calculated one from the Alexandria database"}, "ground_state": {"method": "r²SCAN", "program": "dft", "energy_above_hull_meV_per_atom": 99, "magnetic_order": "none"}, "notes_on_the_results": {"notes": ["The plasma frequency is 4.93 eV in the ab plane and 5.48 along c, with a root mean square of 5.12. On their own k-mesh, these sums have 0.38 states per eV and atom at the Fermi level.", "The resistivity times λ is 13.3 × 10⁻¹⁶ Ω m² in the ab plane and 13.1 along c, with a harmonic mean of 13.2."]}, "run_times": {"this_property": ["r²SCAN single point with band energies, 2 runs (8 atoms, 448 k-points): 12 s (bands at 70 k-points) and 13 s (bands at 147 k-points) on 4 vCPUs (Intel Xeon).", "r²SCAN single point with band energies, 5 runs (8 atoms, 448 k-points): from 7 s (bands at 360 k-points) to 21 s (bands at 910 k-points) on 16 vCPUs (Intel Xeon), summing to 65 s.", "BoltzTraP2, band interpolation and Boltzmann transport, 4 runs (8 atoms): from 8 s (4 bands, 360 irreducible k-points) to 16 s (5 bands, 910 irreducible k-points) on 4 vCPUs (AMD EPYC), summing to 45 s.", "Together these used 22 vCPU-minutes."]}}